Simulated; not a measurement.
{"step": "HI* + Br* → HBr* + I*", "face": "W(110)", "about": "Part of a network of reactions for the thermal atomic layer deposition of W on itself. The slab was cut from the crystal at rev-vdW-DF2's lattice (a = 3.172 Å), and is 6.7 Å thick, with its lowest 50% of atoms held. In rev-vdW-DF2's tests of this slab with Cl, CO and an adatom, a finer k-mesh than the energies' moved an energy of adsorption by up to 0.04 eV (2.1%), a wider cell (where the site was the same) by 0.010 eV (0.5%), and more held layers by 0.02 eV (0.8%), where the percentages are of those energies' mean size.", "method": "Plane-wave PAW DFT in our DFT code. rev-vdW-DF2 made the structures and vibrations, from starts that learned potentials proposed, and r²SCAN+rVV10, optB88-vdW and RPBE are single points on those structures. optB88-vdW is close kin to rev-vdW-DF2, so their agreement shows little, and RPBE has no dispersion, so it binds large fragments too weakly. A star marks what is adsorbed. Each fragment is alone in its cell on a clean face, where a film that grows is crowded and rough. Energies are electronic, with no zero-point energy unless they say so. The slab is W64, with its lowest 32 atoms held, in a cell of 1.14 nm² by 22.5 Å, with a dipole correction. Its k-mesh is 3×3 for structures and 3×3 for energies, which are extrapolated from a Gaussian smearing of 0.2 eV. Each energy had a search for lower electronic states. rev-vdW-DF2's also tested for a magnet, and the other methods have spin only where it found one. Wavenumbers are with the slab held still, so by the reduced mass the stretch of a bond to one of its atoms is too low, by up to about half where that atom is much the lighter. Reactants and products are each at their lowest found, and apart, from runs that aren't among those timed here. Atoms count as bonded within 1.22 times the sum of their covalent radii plus 0.1 Å, and hollows of different stacking aren't told apart.", "search": "The learned potential PET-MAD began 18 scans and 40 guesses with the bonds half made, and refined the lowest, which it also tried at 24 other places. Another learned potential climbed from 32 copies of the lowest tops. DFT tried 1 of the lowest paths, and a lower one may exist. Moves between sites and conformers are taken to be faster than the step. One calculator jumped between all these structures, which is the likely cause of any warning on its trajectory's energy.", "known_errors": ["Against 15 barriers of small molecules on Ru, Rh, Ir and NiAl, derived from measurements (three are those of functionals that match molecular beams, one of them RPBE), the mean absolute error was 0.41 eV (46% of the mean size) in rev-vdW-DF2, 0.50 (55%) in r²SCAN+rVV10, 0.35 (39%) in optB88-vdW and 0.16 (18%) in RPBE. On average rev-vdW-DF2 put the 7 from the gas 0.56 eV (77%) too low, the 5 splittings on the surface 0.29 eV (31%) too low and the 3 recombinations 0.28 eV (22%) too high. In rev-vdW-DF2, 29 differences between them of over 0.2 eV (0.87 on average) were 58% off, and 86% had the right sign. So rev-vdW-DF2 missed our pass mark (0.2 eV and 25%, with differences under 50% off and 85% right in sign). RPBE met it. Trends between faces are barely tested. No measured case had a halogen, a precursor or a large ligand, or was on Mo or a silicide.", "A random 162 steps were searched again on PET-MAD alone, about three times as hard and from another seed. In rev-vdW-DF2 its top was over 0.1 eV lower (about 14% of a typical barrier) in 24, and that much higher in 11. Only 10 of the lower ones were converged saddles that lead to the products, and those were at most 0.5 eV lower.", "As a test of the program alone, VASP made r²SCAN+rVV10 single points on the same structures for 1099 steps of smaller fragments without spin. Its barriers differed from our DFT code's by a mean 0.004 eV (0.6% of their mean size), and by at most 0.03."], "outcome": "The top is a saddle that was converged on DFT's forces, with a negative curvature along its mode. DFT relaxations from its two sides gave the structures before and after it. Those could stop at 0.05 eV/Å, so either may be a shelf and no true minimum.", "top_above_the_reactants_eV": {"rev-vdW-DF2": 0.2, "r²SCAN+rVV10": 0.23, "optB88-vdW": 0.2, "RPBE": 0.24, "range": "0.04 eV, 18% of their mean size (0.03 eV without RPBE)"}, "reaction_energy_eV": {"rev-vdW-DF2": 0.1, "r²SCAN+rVV10": 0.14, "optB88-vdW": 0.07, "RPBE": 0.0, "range": "0.14 eV, of values near zero (0.07 eV without RPBE)", "signs": "too near zero to tell"}, "rates": {"about": "By transition-state theory, at kT/h over the highest in free energy of the top and the two sides, with no tunnelling, diffusion or count of equivalent paths. Where two fragments meet, a constant is per site, and is to be multiplied by both coverages. The adsorbate's atoms vibrate harmonically on a rigid slab, with imaginary modes and those under 50 cm⁻¹ raised to that, which understates the entropy of what is loosely bound.", "°C": [200, 300, 400], "forward": {"rev-vdW-DF2_zero_point_change_to_the_top_eV": -0.05, "rev-vdW-DF2_prefactor_over_the_top_at_300_°C_per_s": "1.6e+12", "log10_rate_constant_per_s": {"rev-vdW-DF2": [10.6, 10.9, 11.1], "r²SCAN+rVV10": [10.2, 10.6, 10.8], "optB88-vdW": [10.6, 10.9, 11.1], "RPBE": [10.1, 10.4, 10.7], "range": [0.5, 0.5, 0.4], "range_without_RPBE": [0.4, 0.3, 0.3]}}, "backward": {"rev-vdW-DF2_zero_point_change_to_the_top_eV": -0.07, "rev-vdW-DF2_prefactor_over_the_top_at_300_°C_per_s": "2.8e+11", "log10_rate_constant_per_s": {"rev-vdW-DF2": [11.2, 11.2, 11.3], "r²SCAN+rVV10": [11.2, 11.2, 11.3], "optB88-vdW": [10.9, 11.0, 11.0], "RPBE": [9.5, 9.9, 10.1], "range": [1.7, 1.3, 1.2], "range_without_RPBE": [0.3, 0.2, 0.3]}}}, "in_rev-vdW-DF2": {"apart": {"HI*": "I to 2 W", "Br*": "Br to 3 W", "HBr*": "Br to 1 W", "I*": "I to 3 W"}, "along_the_path": {"before": {"eV_against_the_top_on_the_structures_mesh": -0.18, "parting_I1–H2_Å": 1.74, "forming_H2–Br3_Å": 2.75, "bonded": "I to 2 W; Br to 3 W"}, "top": {"eV_against_the_top_on_the_structures_mesh": 0.0, "parting_I1–H2_Å": 1.95, "forming_H2–Br3_Å": 1.77, "bonded": "I to 3 W; Br to 2 W"}, "after": {"eV_against_the_top_on_the_structures_mesh": -0.07, "parting_I1–H2_Å": 2.6, "forming_H2–Br3_Å": 1.53, "bonded": "I to 3 W; Br to 2 W"}}, "at_the_top": {"bonds_to_the_slab_Å": {"I1–W(s)": [2.87, 2.89, 3.31], "Br3–W(s)": [2.71, 2.76]}, "own_bonds_Å": {"I1–H2": 1.95, "H2–Br3": 1.77}, "bader_charge_e": -0.5, "bader_charges_e": {"I1": -0.21, "H2": 0.08, "Br3": -0.37}, "work_function_eV": {"clean": 5.02, "with_it": 4.45}, "d_band_centre_of_the_bonded_atoms_when_clean_eV": 0.0, "largest_move_of_a_slab_atom_Å": 0.06, "wavenumbers_cm-1": "73i 57 69 99 111 155 349 574 734", "structure_Å": "I1 0.00 0.00 2.49; H2 -1.88 -0.22 2.95; Br3 -3.53 -0.46 2.35; W(s) -0.90 1.11 0.00; W(s) 0.04 -1.54 0.04; W(s) 1.88 1.07 -0.02; W(s) -3.68 1.06 0.05; W(s) -2.73 -1.58 0.01"}}, "run_times": ["a search for a fragment's poses with the learned potential PET-MAD (66 atoms): 71 s on 16 vCPUs (AMD EPYC).", "a search for a step's saddles with the learned potential PET-MAD (67 atoms): 269 s on 16 vCPUs (AMD EPYC).", "rev-vdW-DF2 search for a saddle and its ends in our DFT code, with the learned potential PET-MAD choosing the steps (67 atoms): 659 s on 16 vCPUs (AMD EPYC).", "rev-vdW-DF2 relaxation of a slab in our DFT code (64 atoms): 78 s on 16 vCPUs (Intel Xeon).", "rev-vdW-DF2 single point on a slab in our DFT code, with a search for lower electronic states, 3 runs (64 to 67 atoms): 35 to 786 s each on 16 vCPUs (AMD EPYC, Intel Xeon).", "r²SCAN+rVV10 single point on a slab in our DFT code, with a search for lower electronic states, 2 runs (64 to 67 atoms): 92 to 196 s each on 16 vCPUs (AMD EPYC, Intel Xeon).", "optB88-vdW single point on a slab in our DFT code, with a search for lower electronic states, 2 runs (64 to 67 atoms): 75 to 162 s each on 16 vCPUs (AMD EPYC, Intel Xeon).", "RPBE single point on a slab in our DFT code, with a search for lower electronic states, 2 runs (64 to 67 atoms): 36 to 50 s each on 16 vCPUs (AMD EPYC, Intel Xeon).", "searches for saddles and their ends with a learned potential, and not DFT (67 atoms): 15 s on one shared H100.", "rev-vdW-DF2 force constants of an adsorbate by finite differences in our DFT code (67 atoms): 814 s on 16 vCPUs (Intel Xeon)."]}